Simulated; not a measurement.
{"formula": "Mg2Ir3Sn", "space_group": "P-3m1", "property": "Mössbauer parameters", "of": {"nucleus": "119Sn"}, "method": {"name": "r²SCAN", "program": "dft", "known_error": "In our tests its isomer shifts missed 27 measured ones by 0.12 mm/s on average, and its splittings were typically a quarter off, and too large for tin(II)."}, "notes": ["The parameters are for atoms at rest. Velocities are for the γ ray of 23.87 keV. The splitting has the sign of eQVzz, for the excited level's tabulated quadrupole moment Q of −132 mb (Stone, IAEA, INDC(NDS)-0833, 2021).", "The isomer shift is against CaSnO₃ or SnO₂, from the density at the nucleus by a straight line that is fitted to the measured shifts of 27 sites. How well it ranks similar crystals hasn't been tested.", "Spin–orbit coupling is left out, which can move the gradients at and beside Ir and Sn. In our tests it moved some heavy elements' by next to nothing, and Bi's in Bi₂Se₃ by over half."], "caution": "The crystal's structure or ground state is in some doubt; see the notes after the results.", "values": {"sites": {"Sn": {"isomer_shift_mm_per_s": 1.01, "quadrupole_splitting_mm_per_s": 0.05, "Vzz_1e21_V_per_m2": -0.57, "asymmetry": 0, "Vzz_axis": "along c (towards a neighbouring Ir)"}}}, "structure": {"cell": {"a": 4.43, "c": 5.412}, "sites": [["Mg", "2d", "1/3", "2/3", 0.1554], ["Ir", "1a", 0, 0, 0], ["Ir", "2d", "1/3", "2/3", 0.6634], ["Sn", "1b", 0, 0, 0.5]], "relaxed_in": "r²SCAN", "starting_structure": "a guess, made by putting other elements into another crystal's structure, and relaxing or resizing it with learned potentials"}, "ground_state": {"method": "r²SCAN", "program": "dft", "energy_above_hull_meV_per_atom": 0, "magnetic_order": "none"}, "notes_on_the_results": {"notes": ["At Sn, a coarser mesh of k-points changes the quadrupole splitting by 0.01 mm/s.", "By Löwdin's projections, Sn's valence shell holds 1.35 s and 3.07 p electrons, of which the p orbital along the axis of Vzz holds 1.03 electrons, and the two across it 1.02 each on average. These counts move charge from anions to cations, so they compare only between sites with like neighbours, and to about 0.03 electron. In our tests an imbalance of under 0.2 electron followed the gradient poorly. In a few test crystals an s electron was worth about +3.6 mm/s of shift, and a p electron −0.4.", "The remaining notes are on the crystal's structure and ground state.", "Learned potentials relaxed some other structures of this formula and put them higher, and DFT didn't calculate them, so one may still be lower."]}, "run_times": {"this_property": ["r²SCAN single point with electric field gradients (6 atoms, 4,500 k-points): 10 s on 16 vCPUs (AMD EPYC).", "r²SCAN single point with electric field gradients (6 atoms, 2,304 k-points): 22 s on 4 vCPUs (AMD EPYC).", "r²SCAN single point (6 atoms, 972 k-points): 12 s on 4 vCPUs (AMD EPYC).", "Together these used 4.9 vCPU-minutes."]}}